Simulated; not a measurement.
{"formula": "MgZn3F8", "space_group": "Cm", "property": "Seebeck coefficient against doping and temperature", "of": {"carriers": "electrons"}, "method": {"name": "Boltzmann equation at a constant relaxation time, on HSE06's bands with spin–orbit coupling, as our own script fitted them to its levels and r²SCAN's", "program": "The DFT code and BoltzTraP2 26.3.1", "known_error": "In our only tests with gaps over 1 eV in r²SCAN, on three oxides and TiCoSb, whose gaps reach 2.2 eV, it fell short of all 14 measured coefficients, typically by a third."}, "notes": ["BoltzTraP2 interpolated the bands from 192 k-points that symmetry leaves distinct, and misses further points near the edges by about 1 meV.", "Each mass is that of one parabolic band with as many electrons and the same conductivity or Seebeck coefficient.", "The values without an axis are for grains of all orientations side by side. In so low a symmetry the axes are the conductivity's principal ones, which are found anew at each doping and temperature.", "While one sign of carrier conducts, the coefficient depends on how the relaxation time changes with energy, and not on its length. The second set of values has scattering in proportion to the density of states, which in doped crystals missed measurements by more, nearly always falling short, and sometimes had the wrong sign.", "The highest power factor is sought among the dopings of 10¹⁷ to 10²¹ per cm³ that give the coefficient the carriers' own sign, and leave the Fermi level within 0.5 eV of the gap.", "Doping only moves the Fermi level in the static crystal's bands, which is crude at 10²¹ per cm³. Phonon drag and polarons are left out, and whether the crystal can be so doped or so heated isn't calculated.", "The remaining notes are on the crystal's structure and ground state.", "The gap of a halide in r²SCAN is typically 25 to 35% too narrow, by our tests."], "caution": "Some of these results are doubtful; see the notes after them.", "structure": {"cell": {"a": 12.755, "b": 3.901, "c": 6.671, "beta": 106.92}, "sites": [["Mg", "2a", 0, 0, 0], ["Zn", "2a", 0.1008, 0, 0.5893], ["Zn", "2a", 0.2994, 0, 0.0063], ["Zn", "2a", 0.3992, 0, 0.5939], ["F", "2a", 0.0616, 0, 0.2927], ["F", "2a", 0.1359, 0, 0.9172], ["F", "2a", 0.2637, 0, 0.6822], ["F", "2a", 0.3294, 0, 0.3028], ["F", "2a", 0.468, 0, 0.9502], ["F", "2a", 0.5605, 0, 0.5982], ["F", "2a", 0.8415, 0, 0.0003], ["F", "2a", 0.9359, 0, 0.6655]], "relaxed_in": "r²SCAN", "starting_structure": "a calculated one from the Alexandria database"}, "values": {"net_doping_per_cm3": [1e+18, 1e+19, 1e+20, 1e+21], "seebeck_coefficient_microvolt_per_K": {"300 K": [-410, -219, -71, null], "600 K": [-500, -304, -128, null], "900 K": [-553, -356, -171, null]}, "seebeck_coefficient_with_scattering_by_density_of_states_microvolt_per_K": {"300 K": [-363, -177, -48, null], "600 K": [-453, -259, -93, null], "900 K": [-505, -309, -130, null]}, "seebeck_coefficient_by_axis_microvolt_per_K": {"best conducting": {"300 K": [-410, -219, -71, null], "600 K": [-500, -304, -129, null], "900 K": [-554, -356, -171, null]}, "second": {"300 K": [-410, -218, -71, null], "600 K": [-499, -304, -128, null], "900 K": [-552, -355, -170, null]}, "third": {"300 K": [-410, -219, -71, null], "600 K": [-500, -304, -128, null], "900 K": [-553, -356, -171, null]}}, "conductivity_over_relaxation_time_1e18_per_ohm_m_s": {"300 K": [0.053, 0.53, 5.2, null], "600 K": [0.052, 0.52, 5.1, null], "900 K": [0.051, 0.51, 5.1, null]}, "conductivity_over_relaxation_time_by_axis_1e18_per_ohm_m_s": {"best conducting": {"300 K": [0.054, 0.54, 5.3, null], "600 K": [0.053, 0.53, 5.2, null], "900 K": [0.052, 0.52, 5.2, null]}, "second": {"300 K": [0.054, 0.53, 5.2, null], "600 K": [0.053, 0.52, 5.1, null], "900 K": [0.051, 0.51, 5.0, null]}, "third": {"300 K": [0.052, 0.52, 5.1, null], "600 K": [0.052, 0.52, 5.1, null], "900 K": [0.051, 0.51, 5.0, null]}}, "fermi_level_above_the_conduction_band_bottom_eV": {"300 K": [-0.06, 0.01, 0.14, null], "600 K": [-0.17, -0.05, 0.13, null], "900 K": [-0.31, -0.12, 0.1, null]}, "conductivity_mass_in_electron_masses": {"300 K": [0.53, 0.53, 0.54, null], "600 K": [0.54, 0.54, 0.55, null], "900 K": [0.55, 0.55, 0.56, null]}, "seebeck_mass_in_electron_masses": {"300 K": [0.52, 0.52, 0.53, null], "600 K": [0.53, 0.53, 0.53, null], "900 K": [0.53, 0.53, 0.53, null]}, "highest_power_factor_over_relaxation_time_1e10_W_per_m_K2_s": {"300 K": 3.0, "600 K": 8.5, "900 K": 15}, "doping_at_that_power_factor_per_cm3": {"300 K": 3e+19, "600 K": 1e+20, "900 K": 2e+20}, "seebeck_coefficient_at_that_power_factor_microvolt_per_K": {"300 K": -130, "600 K": -131, "900 K": -134}, "gap_of_these_bands_eV": 6.56}, "ground_state": {"method": "r²SCAN", "program": "dft", "energy_above_hull_meV_per_atom": 68, "magnetic_order": "none"}, "notes_on_the_results": {"notes": ["The bands are r²SCAN's, corrected by a fit to HSE06's own levels at 43 k-points. Near the edges the fit misses a point that is left out of it by about 2 meV, on average.", "The bands have a gap of 6.56 eV, against a gap of 4.77 eV in r²SCAN with spin–orbit coupling.", "Within 0.3 eV of their bottom, the conduction bands have minima at Γ (one valley).", "A null Seebeck coefficient at one doping is where the Fermi level would lie over 0.5 eV beyond the gap, which wasn't calculated."]}, "run_times": {"this_property": ["r²SCAN+SOC single point with band energies, 4 runs (12 atoms, 72 k-points): from 9 s (bands at 12 k-points) to 35 s (bands at 72 k-points) on 16 vCPUs, summing to 92 s.", "Gaussian-process model of a hybrid's correction to the bands, 3 runs: 2 s each on 4 vCPUs (AMD EPYC), summing to 6 s.", "HSE06+SOC single point with band energies, 2 runs (12 atoms, 30 k-points, light settings): 65 s (bands at 18 k-points) and 2.7 min (bands at 13 k-points) on 16 vCPUs.", "BoltzTraP2, band interpolation and Boltzmann transport (12 atoms, 20 bands, 192 irreducible k-points): 9 s on 4 vCPUs (AMD EPYC).", "BoltzTraP2, band interpolation and search for valleys (12 atoms, 20 bands, 192 irreducible k-points): 3 s on 4 vCPUs (AMD EPYC).", "Together these used 86 vCPU-minutes."]}}